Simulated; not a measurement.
{"formula": "Sr4SeS3", "space_group": "C2/m", "property": "point defect", "of": {"defect": "F on Se's site"}, "method": {"name": "r²SCAN+rVV10 supercell at one k-point, searched from several starting structures in PBEsol, corrected for its size, and set against HSE06's band edges", "program": "VASP 6.6.1, with our DFT code for the band edges and the permittivity, and pydefect 0.10.1 for the correction"}, "notes": ["Charges from +1 to −1 were calculated, in a supercell of 48 atoms whose images lie 11.4 Å apart. There, at one mean-value k-point, away from Γ, VASP relaxed twelve defect structures with PBEsol, and then, with r²SCAN+rVV10, the best at each charge that the defect held. A relaxation stops, often at its first step in the second functional, once it is predicted to gain under 4 meV more in the first or 8 meV in the second, and that gain is counted. One that runs out of steps may have up to 50 meV left. The size correction (after Kumagai and Oba) uses a static permittivity of 10.3.", "The remaining notes are on the crystal's structure and ground state.", "The gap in r²SCAN+rVV10 is typically 20 to 30% too narrow, by our tests."], "caution": "Some of these results are doubtful; see the notes after them.", "values": {"host_band_gap_eV": 3.27, "stable_charges": [1, 0], "further_charges_may_be_stable": true, "transition_levels": [{"charges": "+1/0", "above_valence_band_eV": null, "below_conduction_band_eV": null}], "formation_energy_with_fermi_level_at_valence_band_top_eV": {"+1": -1.94, "0": null, "-1": 4.81}, "formation_energy_with_fermi_level_in_mid_gap_eV": -0.3, "growth_for_these_energies": {"favours_the_defect": "most", "chemical_potentials_from_elements_at_0_K_eV": {"F": -6.42, "Se": -4.78}, "in_equilibrium_with": ["the phases into which the crystal would decompose, in its place", "elemental Sr", "solid SrSe from the Materials Project", "solid SrF₂ from the Materials Project"]}}, "structure": {"cell": {"a": 14.241, "b": 4.293, "c": 7.44, "beta": 100.04}, "sites": [["Sr", "4i", 0.1255, 0, 0.3804], ["Sr", "4i", 0.3714, 0, 0.129], ["Se", "2a", 0, 0, 0], ["S", "2d", 0, 0.5, 0.5], ["S", "4i", 0.2514, 0, 0.7491]], "relaxed_in": "r²SCAN+rVV10", "starting_structure": "a calculated one from the Materials Project"}, "ground_state": {"method": "r²SCAN+rVV10", "program": "our DFT code", "energy_above_hull_meV_per_atom": 5, "magnetic_order": "none"}, "notes_on_the_results": {"notes": ["Aligned by the mean electrostatic potential, HSE06's valence-band top lies 0.37 eV below r²SCAN+rVV10's, and its conduction-band bottom 0.21 eV above r²SCAN+rVV10's, whose gap is 2.70 eV with the supercell's settings. Unless it is said below, a deep level stays put while those edges move, so its depth changes by that edge's shift.", "The level (+1/0) isn't settled: at a charge of 0, the search for a trapped electron found only one that has at most a quarter of its orbital on any one atom, and whose depth this method can't give. Such a carrier can still be a small polaron that one atom shares with its neighbours. By r²SCAN or r²SCAN+rVV10, with the self-interaction taken out, most that we examined had over two thirds of their orbital on seven atoms. It isn't known whether the defect can turn negative.", "At a charge of +1, it has 3 Sr at 2.59 to 2.70 Å, where Se had 6 Sr at 3.08 Å (of which 3 Sr are now 3.56 to 3.64 Å away), and lies 0.7 Å off the site.", "At a charge of −1 it or the atoms near it can rearrange, but the best such structure that was found misses being stable by 0.25 eV where it comes nearest: it has 4 Sr at 2.41 to 2.64 Å and 1 S at 2.94 Å, where Se had 6 Sr at 3.08 Å (of which 3 Sr are now 4.78 to 4.81 Å away), and lies 2.4 Å off the site.", "These energies put the crystal 5 meV per atom above its competing phases of other formulas, which is within the functional's error, so it is taken as level with them, which narrows the chemical potentials' range or fixes them.", "At a charge of −1 the extra electrons spread widely from each of the search's usual starting structures that settled in PBEsol, whose conduction band lies too low. So four distorted starting structures were relaxed again at a k-point where that band lies 0.33 eV higher. The lowest structure that kept those electrons localised was relaxed in r²SCAN+rVV10 at the usual k-point, and kept them there too.", "These further numbers aren't settled. A state at a charge of 0 isn't counted, since a carrier might trap itself more deeply. If it is counted, then by r²SCAN+rVV10's own states, at +1, 0 and −1, (+1/0) lies 0.22 eV below the conduction-band bottom. At a charge of 0 the search for a trapped electron found one that is bound by 0.33 eV, but only 18% of it lies on its leading atom. The distortion that traps the electron costs 1.04 eV, so that its light would peak at 1.90 eV.", "These numbers aren't settled, and are only for information. With the Fermi level at the valence-band top, the formation energy came out at 1.29 eV or less at a charge of 0. A bound isn't a run's energy, but that of the next charge with a weakly bound carrier added.", "F₂ is taken as no richer than at 1000 K and 1 bar, and all else is at 0 K. With the Fermi level less than 1.94 eV above the valence-band top its energy is below zero, so it would form until it had pushed the Fermi level back.", "Only the nearest neighbours are listed, so longer bonds may be left out. HSE06 often makes so wide a gap too narrow, by a few tenths of an eV or, in the widest, by over 2 eV, so levels may lie further from one edge or both than is given, and one just inside the true gap may be missed. The edges' error also passes into the formation energies of charged states, and of those with a shallow or localised carrier."], "on_the_method": {"known_error": "Twenty donors' levels were 0.15 eV from measured ones on average, but the seven deeper than 0.1 eV were 0.4 off and the worst 1.4; formation energies were 0.5 eV off for Schottky and Frenkel pairs, nearly all in halides, and a like calculation of neutral oxygen vacancies was 0.8 eV off."}}, "run_times": {"this_property": ["Our DFT code, r²SCAN single point, 2 runs (8 atoms): 8 s (48 k-points) and 12 s (200 k-points) on 4 vCPUs (AMD EPYC).", "Our DFT code, r²SCAN single point with band energies, 3 runs (8 atoms, 48 k-points): from 8 s (bands at 15 k-points) to 19 s (bands at 97 k-points) on 4 vCPUs (AMD EPYC), summing to 37 s.", "Our DFT code, HSE06 single point (8 atoms, 48 k-points): 23 s on 16 vCPUs (AMD EPYC).", "Our DFT code, r²SCAN single point with band energies (8 atoms, 80 k-points, bands at 4 k-points): 8 s on 4 vCPUs (AMD EPYC 9R45).", "Our DFT code, r²SCAN DFPT Γ-point phonons, permittivity and Born charges with their ground state (8 atoms, 48 k-points, further k-points of its own for the field's response): 2.2 min on 4 vCPUs (Intel Xeon Platinum 8488C).", "pydefect, finite-size charge corrections, 14 runs: 1 to 3 s each on 4 vCPUs, summing to 21 s.", "Its runs, timed or not, include those on the perfect crystal, and any on an element, but not those behind its hull of competing phases."]}}